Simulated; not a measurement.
{"formula": "ZrMnP", "space_group": "Pnma", "property": "pair of antisites", "of": {"defect": "Mn and Zr on each other's sites", "charge": 0}, "method": {"name": "r²SCAN supercell, relaxed in a fixed cell", "program": "dft", "known_error": "It wasn't checked against measurement; in our tests larger cells changed it by up to 0.52 eV, and may change it by more where the two atoms aren't neighbours or leave their sites."}, "notes": ["Two nearby atoms of unlike elements, from among Mn and Zr, were exchanged in a ferromagnetic supercell of 48 atoms that repeats every 9.7 Å, and all atoms were relaxed in the fixed cell.", "The remaining notes are on the crystal's structure and ground state.", "r²SCAN can give a metal moments that are too large, or that the real one lacks, and can choose the wrong order."], "caution": "The crystal's structure or ground state is in some doubt; see the notes after the results.", "values": {"energy_to_exchange_two_nearby_atoms_eV": 2.82}, "structure": {"cell": {"a": 6.451, "b": 3.631, "c": 7.586}, "sites": [["Zr", "4c", 0.033, 0.25, 0.1761], ["Mn", "4c", 0.1346, 0.25, 0.5598], ["P", "4c", 0.2652, 0.25, 0.8721]], "relaxed_in": "r²SCAN", "starting_structure": "a calculated one from the Materials Project"}, "ground_state": {"method": "r²SCAN", "program": "dft", "energy_above_hull_meV_per_atom": 0, "magnetic_order": "ferromagnetic", "kind_of_order_is_decided_in_this_method": false}, "notes_on_the_results": {"notes": ["The cheapest pair is Mn–Zr (2.91 Å), whose exchange takes 2.82 eV.", "The mean distance to the atoms that were nearest to each site goes from 2.51 to 2.61 Å with Zr on Mn's site (2 Mn and 4 P, which end at 2.52 to 2.76 Å) and from 2.82 to 2.81 Å with Mn on Zr's site (1 Zr, 4 Mn and 5 P, which end at 2.61 to 3.09 Å).", "The exchanged atoms' moments: Mn +3.7 μB, against +2.5 on its own site. Each is counted in a sphere whose size follows the atom's shortest bond, so part of a change can come from that. It changes the crystal's net moment by +2.74 μB.", "A learned potential (PET-OMat) gave DFT its first guesses, and found no other low minimum by pushing the atoms around this pair, leaving aside any in which it goes back. Also relaxed: Mn–Zr (2.94 Å), 0.01 eV higher; Mn–Zr (3.13 Å), 0.02 eV higher; Mn–Zr (2.98 Å), 0.03 eV higher.", "The remaining notes are on the crystal's structure and ground state.", "Learned potentials relaxed some other structures of this formula and put them higher, and DFT didn't calculate them, so one may still be lower.", "The magnetic order is undecided, since the lowest states are too close to rank with confidence."]}, "run_times": {"this_property": ["The learned potential PET-OMat, relaxations of a supercell with an antisite pair (48 atoms, 4 defect positions): 27 s on 16 vCPUs (Intel Xeon).", "r²SCAN relaxation in a fixed cell, 5 runs (48 atoms, 3×3×3 k-mesh, spin-polarised, 4 steps): 61 s to 1.7 min each on 16 vCPUs (AMD EPYC), summing to 6.9 min.", "r²SCAN single point, 17 runs (spin-polarised): from 25 s (12 atoms, 864 k-points) to 8.3 min (48 atoms, 6×6×6 k-mesh) on 16 vCPUs (AMD EPYC), summing to 34 min.", "r²SCAN single point (12 atoms, 108 k-points, spin-polarised): 13 s on 4 vCPUs (AMD EPYC).", "Together these used 11 vCPU-hours.", "Its runs, timed or not, include those on the perfect crystal."]}}